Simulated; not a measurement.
{"formula": "Pb2TeI2", "space_group": "P-3m1", "property": "spin–orbit splittings at the band edges", "method": {"name": "r²SCAN with spin–orbit coupling", "program": "dft", "known_error": "In our tests on 11 semiconductors with no atom heavier than tellurium, r²SCAN's split-off energies were typically 5% under the measured ones (in Carrier and Wei, arXiv:cond-mat/0403409), while its gaps are usually too narrow, and its spin splittings have had only one test against measurement (Sakano et al., arXiv:1205.3005)."}, "notes": ["The bands, and so the gap, were made self-consistent with spin–orbit coupling, with no atom moved.", "The crystal has an inversion, which with time reversal keeps every level twofold, so no band's spins are split.", "The remaining notes are on the crystal's structure and ground state.", "Without spin–orbit coupling, the gap in r²SCAN+rVV10 of a compound of Pb, Bi or Po can be far wider than the real one, as it is in PbTe and Bi₂Te₃.", "With spin–orbit coupling a gap in r²SCAN+rVV10 is usually too narrow, so it needn't be nearer the real one than the gap without."], "caution": "Some of these results are doubtful; see the notes after them.", "values": {"r²SCAN_gap_without_the_coupling_eV": 1.81, "r²SCAN_gap_with_the_coupling_eV": 0.92, "valence_top_at": "Γ", "conduction_bottom_at": "Γ", "valence_spin_splitting_meV": 0, "valence_spin_splitting_coefficient_α_eV_Å": 0, "conduction_spin_splitting_meV": 0, "conduction_spin_splitting_coefficient_α_eV_Å": 0}, "structure": {"cell": {"a": 4.573, "c": 10.83}, "sites": [["Pb", "2d", "1/3", "2/3", 0.1746], ["Te", "1a", 0, 0, 0], ["I", "2d", "1/3", "2/3", 0.6524]], "relaxed_in": "r²SCAN+rVV10", "starting_structure": "a calculated one, made by putting other elements into a structure from the Materials Project or the Crystallography Open Database and relaxing it with the learned potential PET-OMat"}, "ground_state": {"method": "r²SCAN+rVV10", "program": "dft", "energy_above_hull_meV_per_atom": 8, "magnetic_order": "none"}, "notes_on_the_results": {"notes": ["Without the coupling, the valence edge at Γ has three levels within 805 meV. With it, the second pair of levels there lies 649 meV lower than the first, and the third 1.03 eV lower. The closest fit to one threefold level has a split-off energy of 471 meV. That doesn't count as a value, since levels so far apart may be unrelated, and fit by chance.", "Without the coupling, the conduction edge isn't a threefold level that lies clear of the other bands, so it gets no split-off energy.", "The remaining notes are on the crystal's structure and ground state.", "The crystal's relaxation moved far from the starting structure."]}, "run_times": {"this_property": ["r²SCAN single point, 2 runs (5 atoms): 9 s (75 k-points) and 15 s (243 k-points) on 4 vCPUs (Intel Xeon).", "r²SCAN single point with band energies, 2 runs (5 atoms, 75 k-points): 8 s (bands at 3 k-points) and 18 s (bands at 51 k-points) on 4 vCPUs (Intel Xeon).", "r²SCAN+SOC single point with band energies (5 atoms, 75 k-points, with a search for the band edges over many further k-points): 9 s on 16 vCPUs (Intel Xeon).", "Together these used 5.7 vCPU-minutes."]}}